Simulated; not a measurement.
{"material": "A free film of tetragonal (P4₂/nmc) HfO2 with (110) faces, 4 layers of cations thick, at its crystal's own lattice, with 2 × (O replaced by 2 F) on each face of the cell", "series": ["A free film of tetragonal (P4₂/nmc) HfO2 with (110) faces, 4 layers of cations thick, at its crystal's own lattice, with both faces ended alike. What changes is the ending.", "A free film of tetragonal (P4₂/nmc) HfO2 with (110) faces, at its crystal's own lattice, with 2 × (O replaced by 2 F) on each face of the cell. What changes is the thickness.", "A free film of HfO2 with faces that come from the fluorite cube's {100}, 4 layers of cations thick, at its crystal's own lattice, with 2 × (O replaced by 2 F) on each face of the cell. What changes is the phase and its face.", "A free film of a compound in the phase tetragonal (P4₂/nmc) with (110) faces, 4 layers of cations thick, at its crystal's own lattice, with 2 × (O replaced by 2 F) on each face of the cell. What changes is the compound."], "method": "Plane-wave PAW DFT in VASP 6.6.1, with static nuclei and a 600 eV cutoff, on a neutral periodic film of Hf8O12F8 with 14 Å of vacuum and a dipole correction. It was cut from the crystal's r²SCAN+rVV10 structure (indexed on a cell of 3.565, 3.565 and 5.157 Å at 90.0°, 90.0° and 90.0°), with a face of 5.042 × 5.157 Å at 90.0°. Energies are on a 2×2 k-mesh that is shifted off Γ. Levels are on a 2×2 one with Γ, which can miss a band's edge, and so are HSE06's energies, as differences from r²SCAN+rVV10's. One-shot HSE06 is HSE06's energy and levels on r²SCAN+rVV10's orbitals, without self-consistency. There is no vibrational energy, substrate or electrode. The learned potential PET-MAD, with an electrostatic term of ours, relaxed 665 arrangements of a face on 1 cut of the crystal, with the inside held, and then 63 whole films. It also relaxed 4 starts made from the forms that like films take at another thickness or strain, in a smaller cell or in a like compound. With steps from PET-MAD, r²SCAN+rVV10 relaxed 3 structures, and this is the lowest. The others ended +0.00 and +0.26 eV from it. One that only DFT keeps may have little or no barrier against leaving its phase. No larger cell was searched, and no other phase unless this film or a like one fell into it. Every atom was free, with no symmetry. The other functionals' values are single points on that structure and on its crystal's. By our own marks, a film keeps its phase if at most a twentieth of its middle layers' bonds break, as few are new, and as vectors they lie within 0.3 Å of the crystal's on average, and keep 40% of the differences between their lengths. A bond that moves by over 1.2 Å counts as broken.", "known_errors": ["We have no measured energy for this sort of ending.", "The crystals' ionisation energies in HSE06, one-shot or self-consistent, against 9 from photoemission on oxides and GaN: 7% off on average (our mark is 10%), and 3 are too large in size; the changes between them are 71% off (mark 50%), and 24 of 27 go the right way. This missed our marks.", "A search with twice the effort, from another seed, found a lower form, by over 0.02 J/m², in 3 of 34 films with an ending or moved ions that keep their phase. The largest gain was 0.09 J/m², or 8% of their mean surface energy.", "The records give the forms so found, but a film with no such start may have missed as much.", "In PBEsol, Quantum ESPRESSO's energies for each area differ from VASP's by 1.1% on average, in 82 of our bare films.", "On average over the 348 of our bare HfO2 films that had both, one-shot HSE06 differs from self-consistent HSE06 by 0.3% in the energy for each area, +0.05 eV (+0.6%) in the ionisation energy and +0.13 eV (+2.5%) in the gap.", "Another code, our DFT code, with its own PAW files, puts the polar, antipolar and tetragonal crystals' r²SCAN+rVV10 energies over the monoclinic's within 2.1 meV per cation of VASP's, and within 3.5%."], "doubts": ["Some of these results are doubtful; see the notes after them."], "thickness_at_the_crystal's_density_nm": 1.01, "r²SCAN+rVV10_phase": "Of the 48 bonds that its middle has as cut, it has broken 8, and it has made 0 new. As vectors they lie 0.66 Å from the crystal's, and have 191% of the differences between their lengths. The coordination there is 6.8. So it has left its phase, as it was cut. Of the compound's crystals that we calculated, each turned and strained to fit, the nearest to its middle is monoclinic (P2₁/c), with the atoms a root-mean-square 0.11 Å off, and the next is non-polar orthorhombic (Pbcn), at 0.37 Å.", "energies": {"about": "The film's energy over that of its crystal and the gases, for the area of its two faces, so it's their mean. The cell takes up 8 HF and gives off 4 H2O, as free molecules at 0 K.", "excess_energy_J_per_m2": {"r²SCAN+rVV10": -1.611, "r²SCAN": -1.787, "PBEsol": -1.52, "LDA": -1.707, "one-shot HSE06": -1.668, "HSE06": -1.67}, "the_compound's_usual_phase": "monoclinic (P2₁/c)", "the_film's_energy_over_that_phase's_crystal_and_the_gases_meV_per_cation": {"r²SCAN+rVV10": -525.7, "r²SCAN": -577.5, "PBEsol": -481.9, "LDA": -578.2, "one-shot HSE06": -521.2, "HSE06": -523.0}, "its_own_crystal's_part_of_that_meV_per_cation": {"r²SCAN+rVV10": 127.8, "r²SCAN": 147.5, "PBEsol": 134.8, "LDA": 114.6, "one-shot HSE06": 155.5, "HSE06": 154.7}, "coverage": "7.69 × (O replaced by 2 F) per nm²", "energy_of_the_change_from_the_bare_film_eV": {"for": "each (O replaced by 2 F)", "r²SCAN+rVV10": -3.351, "r²SCAN": -3.266, "PBEsol": -2.976, "LDA": -3.389, "one-shot HSE06": -3.058, "HSE06": -3.056, "methods_agree_on_the_sign": "yes"}}, "r²SCAN+rVV10_stress": {"about": "The film's stress beyond its crystal's, as the mean of its two faces. It's positive where a face would shrink, and x is along the cell's first axis.", "excess_stress_N_per_m": {"xx": -4.28, "yy": -5.72, "xy": 0.0}}, "levels_eV": {"the_top's_vacuum_over_the_bottom's": {"r²SCAN+rVV10": 0.0, "r²SCAN": 0.0, "PBEsol": 0.0, "LDA": 0.0, "HSE06": 0.0}, "about_the_edges": "Against the vacuum beside each face. The film's own edges are its last filled and first empty levels, wherever in the film they lie.", "the_film's_own_edges": {"r²SCAN+rVV10": {"top": {"ionisation_energy": 7.71, "electron_affinity": 2.94}, "bottom": {"ionisation_energy": 7.71, "electron_affinity": 2.94}, "gap": 4.77}, "one-shot HSE06": {"top": {"ionisation_energy": 8.45, "electron_affinity": 2.45}, "bottom": {"ionisation_energy": 8.45, "electron_affinity": 2.45}, "gap": 6.01}, "HSE06": {"top": {"ionisation_energy": 8.5, "electron_affinity": 2.59}, "bottom": {"ionisation_energy": 8.5, "electron_affinity": 2.59}, "gap": 5.91}}}, "r²SCAN+rVV10_structure": {"about": "Coordinations are Hoppe's effective ones, with their weighted bond lengths. An anion's charge is Bader's, with its hydrogens'. A face's anions are those down to 1.2 Å under its outer layer of cations.", "space_group_within_0.05_A": "P2_1/c", "its_cut_leaves_two_like_faces": true, "the_crystal": {"coordination": 6.8, "bond_A": 2.143, "bader_charge_e": 2.67, "anions": ["8 O on 4 cations at 2.21 Å, -1.33 e"]}, "layers_of_cations_from_the_top": {"coordination": [6.9, 6.8, 6.8, 6.9], "bond_A": [2.073, 2.109, 2.109, 2.073], "bader_charge_e": [2.75, 2.65, 2.65, 2.75]}, "spacings_between_them_A": [2.821, 2.317, 2.821], "their_changes_from_the_crystal's_percent": [11.9, -8.1, 11.9], "each_face's_anions_and_any_foreign_ones_inside": {"top": ["4 F on 2 cations at 2.10 Å, -0.74 e", "2 O on 3 cations at 2.05 Å, -1.28 e"], "bottom": ["4 F on 2 cations at 2.10 Å, -0.74 e", "2 O on 3 cations at 2.05 Å, -1.28 e"]}, "cell_A": [[5.042, 0.0, 0.0], [0.0, 5.157, 0.0], [0.0, 0.0, 24.4]], "fractional_positions": {"F": "0.2029 0.8781 0.7137; 0.2985 0.3781 0.7137; 0.7196 0.9614 0.6920; 0.7819 0.4615 0.6919; 0.2195 0.0391 0.3081; 0.2814 0.5392 0.3081; 0.7028 0.1221 0.2863; 0.7980 0.6220 0.2863", "Hf": "0.0410 0.1721 0.6631; 0.4603 0.6721 0.6631; 0.9623 0.4952 0.5475; 0.5389 0.9952 0.5475; 0.4622 0.5052 0.4525; 0.0389 0.0052 0.4525; 0.5409 0.8282 0.3369; 0.9601 0.3282 0.3369", "O": "0.3153 0.9865 0.6178; 0.1861 0.4864 0.6178; 0.8253 0.1720 0.5919; 0.6758 0.6720 0.5919; 0.2457 0.7385 0.5098; 0.2555 0.2385 0.5098; 0.7457 0.2619 0.4903; 0.7555 0.7619 0.4902; 0.3256 0.8286 0.4082; 0.1757 0.3285 0.4081; 0.8153 0.0137 0.3822; 0.6856 0.5137 0.3822"}}, "notes_on_the_results": {"doubts": ["This film has left the phase that it was cut from, so its values are those of what it became, and its energy for each area isn't that phase's surface energy. ", "The bare film keeps this phase only while its symmetry is held, and the ending's energy counts from that held film."]}, "run_times": ["a crystal's r²SCAN+rVV10 relaxation in VASP, with steps from PET-MAD, 6 runs (12 atoms): 264 to 519 s each on 8 vCPUs (AMD EPYC).", "a search of the faces with the learned potential PET-MAD, 5 runs (24 to 28 atoms): 142 to 532 s each on 16 vCPUs (AMD EPYC, Intel Xeon).", "a film's r²SCAN+rVV10 relaxation in VASP, with steps from PET-MAD, 7 runs (24 to 28 atoms): 248 to 2,008 s each on 16 vCPUs (AMD EPYC, Intel Xeon).", "relaxations with the learned potential PET-MAD, 4 runs (24 to 28 atoms): 30 to 49 s each on 8 vCPUs (AMD EPYC, Intel Xeon).", "a film's single points in VASP, in r²SCAN+rVV10, r²SCAN, PBEsol and the LDA, with Bader's charges by critic2, 2 runs (24 to 28 atoms): 275 to 320 s each on 16 vCPUs (AMD EPYC, Intel Xeon).", "a film's one-shot HSE06 single point in VASP, after one in r²SCAN+rVV10, 2 runs (24 to 28 atoms): 171 to 254 s each on 16 vCPUs (AMD EPYC, Intel Xeon).", "a film's HSE06 single point in VASP, after one in r²SCAN+rVV10, 2 runs (24 to 28 atoms): 948 to 1,305 s each on 16 vCPUs (AMD EPYC, Intel Xeon).", "a crystal's single points in VASP, in r²SCAN+rVV10, r²SCAN, PBEsol and the LDA, with Bader's charges by critic2, 2 runs (12 atoms): 212 to 288 s each on 8 vCPUs (AMD EPYC).", "a crystal's one-shot HSE06 single point in VASP, after one in r²SCAN+rVV10, 3 runs (12 atoms): 132 to 157 s each on 8 vCPUs (AMD EPYC).", "a crystal's HSE06 single point in VASP, after one in r²SCAN+rVV10 (12 atoms): 391 s on 16 vCPUs (Intel Xeon).", "a crystal's HSE06 single point in VASP, after one in r²SCAN+rVV10, 2 runs (12 atoms): 583 to 947 s each on 32 vCPUs (AMD EPYC).", "a crystal's r²SCAN+rVV10 relaxation in VASP, with steps from PET-MAD, 3 runs (12 to 24 atoms): 415 to 482 s each on 16 vCPUs (AMD EPYC).", "a crystal's single points in VASP, in r²SCAN+rVV10, r²SCAN, PBEsol and the LDA, with Bader's charges by critic2 (12 atoms): 176 s on 16 vCPUs (AMD EPYC).", "a molecule's r²SCAN+rVV10 relaxation in VASP, and its single points in the other functionals, 2 runs (2 to 3 atoms): 457 to 496 s each on 16 vCPUs (AMD EPYC)."]}